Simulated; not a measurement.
{"formula": "Pt4AgAu4", "space_group": "I4/mmm", "property": "electric field gradients and quadrupole couplings", "method": {"name": "r²SCAN", "program": "dft", "known_error": "These runs use's own PAW data, which differ from the ground state's."}, "notes": ["The gradients are for atoms at rest. Vzz is the tensor's principal value of largest size. A coupling is the size of eQVzz/h, for the isotope's tabulated quadrupole moment Q (Stone, IAEA, INDC(NDS)-0833, 2021).", "Spin–orbit coupling is left out, which can move the gradients at and beside Pt and Au. In our tests it moved some heavy elements' by next to nothing, and Bi's in Bi₂Se₃ by over half.", "We haven't compared a gradient at Pt with measurement, so the known error doesn't cover it."], "caution": "Some of these results are doubtful; see the notes after them.", "values": {"sites": {"Pt": {"Vzz_1e21_V_per_m2": -1.27, "asymmetry": 0.28}, "Ag": {"Vzz_1e21_V_per_m2": 1.61, "asymmetry": 0.0}, "Au": {"Vzz_1e21_V_per_m2": -4.42, "asymmetry": 0.34, "Vzz_axis": "at right angles to c", "isotope": "197Au", "quadrupole_coupling_size_MHz": 58.4, "highest_NQR_line_MHz": 29.8}}}, "structure": {"cell": {"a": 8.652, "c": 3.943}, "sites": [["Pt", "8i", 0.339, 0, 0], ["Ag", "2a", 0, 0, 0], ["Au", "8h", 0.333, 0.333, 0]], "relaxed_in": "r²SCAN", "starting_structure": "a calculated one from the Alexandria database"}, "ground_state": {"method": "r²SCAN", "program": "dft", "energy_above_hull_meV_per_atom": 43, "magnetic_order": "none"}, "notes_on_the_results": {"notes": ["By Löwdin's projections in the DFT code, Au's d orbitals hold 9.72 electrons, and dxy + dx²−y² − (dxz + dyz)/2 − dz² is +0.03, with z along the axis of Vzz. These counts move charge from anions to cations, so they compare only between sites with like neighbours, and to about 0.03 electron. A positive imbalance makes Vzz more positive, but uneven p orbitals, which aren't counted, often outweigh it.", "The gradient at Pt is what is left of large parts that cancel.", "The gradient at Au is less sure than the known error says. Those of linear gold(I) were 11 to 38% too small, and those of square-planar gold(III) up to 1.9 mm/s off, most of all where the measured one is near zero.", "At Pt and Ag, a coarser mesh of k-points may change the gradient by up to a quarter, or by 0.04 × 10²¹ V/m² where it is small."]}, "run_times": {"this_property": ["r²SCAN single point with electric field gradients (9 atoms, 3,000 k-points): 56 s on 4 vCPUs (Intel Xeon).", "r²SCAN single point with electric field gradients on a coarser k-mesh as a check (9 atoms, 1,296 k-points): 74 s on 4 vCPUs (Intel Xeon).", "r²SCAN single point (9 atoms, 648 k-points): 59 s on 4 vCPUs (Intel Xeon).", "Together these used 13 vCPU-minutes."]}}